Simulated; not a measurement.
{"series": "Ions by the loss of I from SnFIₙ, in the gas", "what_changes": "the number of I ligands, n", "about": "These values are gathered from the members' own records, and the series may have further members that aren't given here. A pair of members is compared in the methods that have both. The methods disagree on it if two put it in opposite orders, each by more than any stated margin, and it's otherwise too close to tell if one is within that margin. Signs are counted likewise. A percentage is null where the mean size is within the margin. Agreement between methods doesn't show that they're right.", "quantities": [{"quantity": "the threshold at 0 K of dissociative attachment, with the electron on what is lost, in eV", "methods_and_checks": ["A threshold is the least energy that an electron has to bring for the parts at rest, with no barrier or resonance calculated, and a negative one means that the step gives out energy. Single points in PySCF, in a triple-zeta basis with diffuse functions (quadruple zeta for CCSD(T)), on ωB97X-D3(BJ) structures, with a shared spin–orbit shift and, unless the value is vertical, zero-point energy. A member may never have been made. Each ion has the lowest form that any start reached. Other isomers weren't searched for, and may lie lower. Thresholds of attachment aren't checked against measurements."], "members": [{"member": "e⁻ + SnFI → SnF + I⁻", "ωB97M-V": -0.24, "PBE0-D3(BJ)": -0.13, "r²SCAN-D4": -0.14, "B2GP-PLYP-D3(BJ)": -0.06, "CCSD(T)": -0.2}, {"member": "e⁻ + SnFI2 → SnFI + I⁻", "ωB97M-V": -2.17, "PBE0-D3(BJ)": -2.01, "r²SCAN-D4": -1.99, "B2GP-PLYP-D3(BJ)": -2.08, "CCSD(T)": -2.19}, {"member": "e⁻ + SnFI3 → SnFI2 + I⁻", "ωB97M-V": -0.68, "PBE0-D3(BJ)": -0.66, "r²SCAN-D4": -0.77, "B2GP-PLYP-D3(BJ)": -0.57, "CCSD(T)": -0.62}], "agreement": {"margin": 0.05, "all methods": {"on_each_member's_sign": {"agree": 3, "disagree": 0}, "on_each_pair's_order": {"agree": 3, "disagree": 0}}, "PBE0-D3(BJ) against ωB97M-V": {"on_each_member's_sign": {"agree": 3, "disagree": 0}, "on_each_pair's_order": {"agree": 3, "disagree": 0}, "mean_difference": 0.0967, "mean_absolute_difference_as_percent_of_the_mean_size": 9.4, "mean_absolute_difference_in_changes_between_members_as_percent_of_their_mean_size": 7.3}, "r²SCAN-D4 against ωB97M-V": {"on_each_member's_sign": {"agree": 3, "disagree": 0}, "on_each_pair's_order": {"agree": 3, "disagree": 0}, "mean_difference": 0.0633, "mean_absolute_difference_as_percent_of_the_mean_size": 12.0, "mean_absolute_difference_in_changes_between_members_as_percent_of_their_mean_size": 14.0}, "B2GP-PLYP-D3(BJ) against ωB97M-V": {"on_each_member's_sign": {"agree": 3, "disagree": 0}, "on_each_pair's_order": {"agree": 3, "disagree": 0}, "mean_difference": 0.127, "mean_absolute_difference_as_percent_of_the_mean_size": 12.3, "mean_absolute_difference_in_changes_between_members_as_percent_of_their_mean_size": 4.7}, "CCSD(T) against ωB97M-V": {"on_each_member's_sign": {"agree": 3, "disagree": 0}, "on_each_pair's_order": {"agree": 3, "disagree": 0}, "mean_difference": 0.0267, "mean_absolute_difference_as_percent_of_the_mean_size": 3.9, "mean_absolute_difference_in_changes_between_members_as_percent_of_their_mean_size": 4.1}}}, {"quantity": "the threshold at 0 K of dissociative ionisation, in eV", "methods_and_checks": ["A threshold is the least energy that an electron has to bring for the parts at rest, with no barrier or resonance calculated, and a negative one means that the step gives out energy. Single points in PySCF, in a triple-zeta basis with diffuse functions (quadruple zeta for CCSD(T)), on ωB97X-D3(BJ) structures, with a shared spin–orbit shift and, unless the value is vertical, zero-point energy. A member may never have been made. Each ion has the lowest form that any start reached. Other isomers weren't searched for, and may lie lower. The check that follows covers only the members that are marked as within it. On 16 measured thresholds of dissociative ionisation (of halomethanes, three hydrides and three carbonyls), ωB97M-V is off by a mean of 0.25 eV (2.1%), which passes the limit of 3% that was set beforehand, as do its trends."], "members": [{"member": "e⁻ + SnFI → SnF⁺ + I + 2 e⁻", "ωB97M-V": 9.91, "PBE0-D3(BJ)": 10.13, "r²SCAN-D4": 10.2, "B2GP-PLYP-D3(BJ)": 10.07, "CCSD(T)": 9.98}, {"member": "e⁻ + SnFI2 → SnFI⁺ + I + 2 e⁻", "ωB97M-V": 9.86, "PBE0-D3(BJ)": 10.15, "r²SCAN-D4": 10.23, "B2GP-PLYP-D3(BJ)": 9.98, "CCSD(T)": 9.94}, {"member": "e⁻ + SnFI3 → SnFI2⁺ + I + 2 e⁻", "ωB97M-V": 10.46, "PBE0-D3(BJ)": 10.52, "r²SCAN-D4": 10.51, "B2GP-PLYP-D3(BJ)": 10.5, "CCSD(T)": 10.45}], "agreement": {"margin": 0.05, "all methods": {"on_each_member's_sign": {"agree": 3, "disagree": 0}, "on_each_pair's_order": {"agree": 2, "disagree": 0, "too_close_to_tell": 1}}, "PBE0-D3(BJ) against ωB97M-V": {"on_each_member's_sign": {"agree": 3, "disagree": 0}, "on_each_pair's_order": {"agree": 2, "disagree": 0, "too_close_to_tell": 1}, "mean_difference": 0.19, "mean_absolute_difference_as_percent_of_the_mean_size": 1.9, "mean_absolute_difference_in_changes_between_members_as_percent_of_their_mean_size": 38.3}, "r²SCAN-D4 against ωB97M-V": {"on_each_member's_sign": {"agree": 3, "disagree": 0}, "on_each_pair's_order": {"agree": 2, "disagree": 0, "too_close_to_tell": 1}, "mean_difference": 0.237, "mean_absolute_difference_as_percent_of_the_mean_size": 2.3, "mean_absolute_difference_in_changes_between_members_as_percent_of_their_mean_size": 53.3}, "B2GP-PLYP-D3(BJ) against ωB97M-V": {"on_each_member's_sign": {"agree": 3, "disagree": 0}, "on_each_pair's_order": {"agree": 2, "disagree": 0, "too_close_to_tell": 1}, "mean_difference": 0.107, "mean_absolute_difference_as_percent_of_the_mean_size": 1.1, "mean_absolute_difference_in_changes_between_members_as_percent_of_their_mean_size": 20.0}, "CCSD(T) against ωB97M-V": {"on_each_member's_sign": {"agree": 3, "disagree": 0}, "on_each_pair's_order": {"agree": 2, "disagree": 0, "too_close_to_tell": 1}, "mean_difference": 0.0467, "mean_absolute_difference_as_percent_of_the_mean_size": 0.5, "mean_absolute_difference_in_changes_between_members_as_percent_of_their_mean_size": 15.0}}}, {"quantity": "the threshold at 0 K of dissociative attachment, with the electron on what remains, in eV", "methods_and_checks": ["A threshold is the least energy that an electron has to bring for the parts at rest, with no barrier or resonance calculated, and a negative one means that the step gives out energy. Single points in PySCF, in a triple-zeta basis with diffuse functions (quadruple zeta for CCSD(T)), on ωB97X-D3(BJ) structures, with a shared spin–orbit shift and, unless the value is vertical, zero-point energy. A member may never have been made. Each ion has the lowest form that any start reached. Other isomers weren't searched for, and may lie lower. Thresholds of attachment aren't checked against measurements."], "members": [{"member": "e⁻ + SnFI → SnF⁻ + I", "ωB97M-V": 1.63, "PBE0-D3(BJ)": 1.69, "r²SCAN-D4": 1.64, "B2GP-PLYP-D3(BJ)": 1.8, "CCSD(T)": 1.63}, {"member": "e⁻ + SnFI2 → SnFI⁻ + I", "ωB97M-V": -0.81, "PBE0-D3(BJ)": -0.61, "r²SCAN-D4": -0.6, "B2GP-PLYP-D3(BJ)": -0.67, "CCSD(T)": -0.79}, {"member": "e⁻ + SnFI3 → SnFI2⁻ + I", "ωB97M-V": -1.71, "PBE0-D3(BJ)": -1.53, "r²SCAN-D4": -1.58, "B2GP-PLYP-D3(BJ)": -1.59, "CCSD(T)": -1.64}], "agreement": {"margin": 0.05, "all methods": {"on_each_member's_sign": {"agree": 3, "disagree": 0}, "on_each_pair's_order": {"agree": 3, "disagree": 0}}, "PBE0-D3(BJ) against ωB97M-V": {"on_each_member's_sign": {"agree": 3, "disagree": 0}, "on_each_pair's_order": {"agree": 3, "disagree": 0}, "mean_difference": 0.147, "mean_absolute_difference_as_percent_of_the_mean_size": 10.6, "mean_absolute_difference_in_changes_between_members_as_percent_of_their_mean_size": 4.2}, "r²SCAN-D4 against ωB97M-V": {"on_each_member's_sign": {"agree": 3, "disagree": 0}, "on_each_pair's_order": {"agree": 3, "disagree": 0}, "mean_difference": 0.117, "mean_absolute_difference_as_percent_of_the_mean_size": 8.4, "mean_absolute_difference_in_changes_between_members_as_percent_of_their_mean_size": 6.0}, "B2GP-PLYP-D3(BJ) against ωB97M-V": {"on_each_member's_sign": {"agree": 3, "disagree": 0}, "on_each_pair's_order": {"agree": 3, "disagree": 0}, "mean_difference": 0.143, "mean_absolute_difference_as_percent_of_the_mean_size": 10.4, "mean_absolute_difference_in_changes_between_members_as_percent_of_their_mean_size": 1.5}, "CCSD(T) against ωB97M-V": {"on_each_member's_sign": {"agree": 3, "disagree": 0}, "on_each_pair's_order": {"agree": 3, "disagree": 0}, "mean_difference": 0.03, "mean_absolute_difference_as_percent_of_the_mean_size": 2.2, "mean_absolute_difference_in_changes_between_members_as_percent_of_their_mean_size": 2.1}}}]}